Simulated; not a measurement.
{"material": "amorphous Sn₄₉Zn₃₅In₁₆ oxide", "family": "amorphous oxide semiconductors", "design": {"base": "Sn", "second": "Zn", "second_percent": 35, "third": "In", "third_percent": 16, "fourth": null, "fourth_percent": 0}, "nominal_atomic_percent": {"In": 6.23, "O": 61.09, "Sn": 19.07, "Zn": 13.62}, "method": "The learned potential PET-MAD-S 1.6 cooled 6 melts of about 99 atoms (starting temperature 3200 to 4000 K) at 71 to 89 K/ps, with its pressure corrected to DFT's, to 45% of their starting temperature, and then to 300 K in a few ps. r²SCAN+rVV10 then relaxed each glass's atoms and volume at 0 K. Springs kept the hot anions from pairing. So fast a quench leaves more disorder than a real glass has, and the composition may really crystallise or unmix. VASP then calculated the cells in r²SCAN+rVV10 at one k-point, without spin. A cell counts as relaxed if no force is over 0.15 eV/Å. A learned potential proposes how the ions follow a strain or a field, and directions in which it slides are pinned. That can leave one cell's modulus a fifth too high. The moduli are Voigt's averages, an upper bound. Neighbours are counted within 1.32 times the cation's usual distance to its three nearest anions, and their means are over the cations. The mean bond length averages each kind of bond's median. The formation energy is from the elements' crystals and molecules, whose runs had their own cutoff and k-meshes, with no correction. The electrons' responses are plain r²SCAN's. ε∞ is from our DFT code, by perturbation theory on a 3×3×3 mesh, with the cells as VASP had relaxed them. The ions' part of κ is VASP's, with Born charges from a finite field at one k-point. The spectrum is VASP's, of independent electrons on a 3×3×3 mesh, with the empty bands raised by HSE06's shift. Tauc's line is fitted where α is 30,000 to 200,000 per cm, and no gap is given where it ends well below the cells' lowest transitions. The index is at 633 nm, from our DFT code's ε∞, with that spectrum's dispersion.", "check_against_measurements": {"summary": "Against measurements on dense films and bulk glasses of oxides and oxynitrides, this method's mean error, and its root-mean-square error in a change, were: density 1% low and 5% (45 cases); Young's modulus 18% low and 21% (29 cases); index 1% high and 3% (34 cases); dielectric constant κ 3% low and 37% (76 cases); Tauc gap 13% low and 23% (31 cases, and 1 with no value). Over amorphous materials of all sorts, they were 1% high and 2% for 50 bond lengths, and 1% high and 13% for 53 coordination numbers. No formation energy or thermal conductivity was compared. Those cases had ε∞ from VASP's finite field at one k-point, so the index and κ with our DFT code's ε∞ haven't been compared with measurements.", "properties": {"density": {"bar": "met", "least_change_taken_as_resolved": "12%"}, "Young's modulus": {"bar": "missed, with an error in a change of 21% (23% among films), against a bar of 11% and 64% for predicting no change", "least_change_taken_as_resolved": "26%"}, "refractive index": {"bar": "missed, with an error in a change of 4.1% among films, against a bar of 3.5% and 19% for predicting no change", "least_change_taken_as_resolved": "7%"}, "dielectric constant κ": {"bar": "missed, with an error in a change of 37% (45% among films), against a bar of 15% and 90% for predicting no change", "least_change_taken_as_resolved": "57%"}, "mean bond length": {"bar": "missed, with an error in a change of 2.7% among films, against a bar of 2% and 22% for predicting no change", "least_change_taken_as_resolved": "4%"}, "mean coordination number": {"bar": "missed, with an error in a change of 13% (15% among films), against a bar of 10% and 69% for predicting no change", "least_change_taken_as_resolved": "17%"}}}, "density_g_per_cm3": {"mean": 6.307, "standard_error": 0.062, "cells": 6}, "youngs_modulus_gpa": {"mean": 107.691, "standard_error": 6.089, "cells": 6}, "refractive_index": {"mean": 2.146, "standard_error": 0.011, "cells": 4}, "static_dielectric_constant": {"mean": 14.743, "standard_error": 0.658, "cells": 4}, "mean_coordination": {"mean": 5.251, "standard_error": 0.044, "cells": 6}, "mean_bond_length_angstrom": {"mean": 2.061, "standard_error": 0.003, "cells": 6}, "formation_energy_ev_per_atom": {"mean": -1.703, "standard_error": 0.008, "cells": 6}, "reuss_lower_bound_on_youngs_modulus_gpa": 96.674, "neighbours": {"In": {"O": {"number": 5.694, "median_distance_angstrom": 2.164}}, "O": {"In": {"number": 0.565, "median_distance_angstrom": 2.164}, "Sn": {"number": 1.771, "median_distance_angstrom": 2.057}, "Zn": {"number": 1.006, "median_distance_angstrom": 2.01}}, "Sn": {"O": {"number": 5.64, "median_distance_angstrom": 2.057}}, "Zn": {"O": {"number": 4.506, "median_distance_angstrom": 2.01}}}, "notes_on_the_results": {"remarks": ["HSE06's highest filled and lowest empty levels at Γ, which may be a defect's, lie 2.23, 2.17, 1.92, 2.14 eV apart in the cells. It puts the six levels on each side of the gap 1.17 eV further apart, on average, than r²SCAN does.", "No Tauc gap is given, since the fitted line ends below the cells' lowest transitions.", "The cells' own indices are 2.139, 2.121, 2.150, 2.174, and those cells' mean density is 6.374 g/cm³."]}, "run_times": ["r²SCAN response to a field in our DFT code, 4 runs (98 to 100 atoms): 27 to 29 s each on one H100."]}